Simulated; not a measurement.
{"formula": "Ba2InAlTe5", "space_group": "Cmc2_1", "property": "band gap under pressure", "method": {"name": "r²SCAN+rVV10, from cells of slightly less and more volume with the shape and atoms relaxed, at 0 K", "program": "dft", "known_error": "In our tests of r²SCAN on nine mostly stiff crystals without moments, the gap's dE/d ln V was on average 1.0 eV from the measured one and its dE/dP 7 meV per GPa, though a soft crystal's error per GPa can be many times that."}, "notes": ["The slopes leave out spin–orbit coupling, which can change them.", "The remaining notes are on the crystal's structure and ground state.", "Without spin–orbit coupling, a narrow gap in r²SCAN+rVV10 of a compound of Sb, Te, Hg or Tl can be too wide as well as too narrow.", "With spin–orbit coupling a gap in r²SCAN+rVV10 is usually too narrow, so it needn't be nearer the real one than the gap without."], "caution": "Some of these results are doubtful; see the notes after them.", "structure": {"cell": {"a": 4.383, "b": 21.186, "c": 13.645}, "sites": [["Ba", "4a", 0, 0.1143, 0], ["Ba", "4a", 0, 0.1195, 0.3861], ["In", "4a", 0, 0.2279, 0.6598], ["Al", "4a", 0, 0.4344, 0.2364], ["Te", "4a", 0, 0.043, 0.6301], ["Te", "4a", 0, 0.2813, 0.0152], ["Te", "4a", 0, 0.3153, 0.301], ["Te", "4a", 0, 0.3581, 0.692], ["Te", "4a", 0, 0.4946, 0.4012]], "relaxed_in": "r²SCAN+rVV10", "starting_structure": "a calculated one from the Alexandria database"}, "values": {"gap_slope_with_pressure_meV_per_GPa": null, "gap_slope_with_log_volume_eV": null, "least_direct_gap_slope_with_log_volume_eV": null, "hydrostatic_bulk_modulus_GPa": 31.7}, "ground_state": {"method": "r²SCAN+rVV10", "program": "dft", "energy_above_hull_meV_per_atom": 40, "band_gap_eV": 1.04, "band_gap_with_spin_orbit_eV": 0.8, "magnetic_order": "none"}, "notes_on_the_results": {"notes": ["With 2% less and more volume (steps of 0.02 in ln V), and the shape and atoms relaxed, the pressure changes by +0.66 and −0.61 GPa, which is a bulk modulus of 31.7 GPa. Each 1% of volume changes a by 0.17%, b by 0.54% and c by 0.30%.", "The r²SCAN+rVV10 gap changes by −23 meV when squeezed and by +2 meV when stretched. Those make no single slope. The squeezed side alone gives a dE/d ln V of 1.14 eV and the stretched side 0.11, and neither counts as a result.", "The least direct gap changes by −23 meV when squeezed and by +2 meV when stretched. Those make no single slope. The squeezed side alone gives a dE/d ln V of 1.14 eV and the stretched side 0.11, and neither counts as a result."]}, "run_times": {"this_property": ["r²SCAN+rVV10 relaxation in a fixed cell, 8 runs (18 atoms, 81 k-points): from 21 s (1 step) to 87 s (4 steps) on 16 vCPUs, summing to 6.9 min.", "r²SCAN+rVV10 single point with band energies, 3 runs (18 atoms, 20 k-points, bands at 21 k-points): 13 to 14 s each on 16 vCPUs (AMD EPYC), summing to 41 s.", "Together these used 2.0 vCPU-hours."]}}